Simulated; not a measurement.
{"formula": "Ga2GeTe", "space_group": "I-42d", "property": "point defect", "of": {"defect": "interstitial Te"}, "method": {"name": "HSE06 supercell at one k-point, with the atoms held where r²SCAN+rVV10 left them after a search in PBEsol, and corrected for its size", "program": "VASP 6.6.1, with our DFT code for the band gap and the permittivities, our DFT code for the step to the valence-band top, and pydefect 0.10.1 for the correction", "known_error": "This sort of defect wasn't checked systematically, but donors' levels deeper than 0.1 eV were 0.3 eV from measured ones on average, and anion vacancies' 0.5 eV. Any check of this hybrid's levels against measurement, here or in the notes, used r²SCAN's step from the supercell's highest filled level to the valence-band top. None was repeated with the hybrid's own step, which is used here. That step is calculated in our DFT code, and is taken to be the same in VASP."}, "notes": ["Charges from +2 to −2 were calculated, in a supercell of 48 atoms whose images lie 11.1 Å apart. There, at one mean-value k-point, away from Γ, VASP relaxed 16 defect structures with PBEsol, and then, with r²SCAN+rVV10, the best at each charge that the defect held. A relaxation stops, often at its first step in the second functional, once it is predicted to gain under 4 meV more in the first or 8 meV in the second, and that gain is counted. One that runs out of steps may have up to 50 meV left. The size correction (after Kumagai and Oba) uses a static permittivity of 15.7 to 16.3 by axis.", "Only its likeliest places were calculated, so a lower one may have been missed. Only the nearest neighbours are listed, so longer bonds may be left out.", "The remaining notes are on the crystal's structure and ground state.", "Without spin–orbit coupling, a narrow gap in r²SCAN+rVV10 of a compound of Sb, Te, Hg or Tl can be too wide as well as too narrow.", "With spin–orbit coupling a gap in r²SCAN+rVV10 is usually too narrow, so it needn't be nearer the real one than the gap without."], "structure": {"cell": {"a": 5.934, "c": 11.879}, "sites": [["Ga", "8d", 0.2056, 0.25, 0.125], ["Ge", "4a", 0, 0, 0], ["Te", "4b", 0, 0, 0.5]], "relaxed_in": "r²SCAN+rVV10", "starting_structure": "a calculated one from the Alexandria database"}, "values": {"host_band_gap_eV": 1.13, "stable_charges": [0], "transition_levels": []}, "ground_state": {"method": "r²SCAN+rVV10", "program": "our DFT code", "energy_above_hull_meV_per_atom": 0, "magnetic_order": "none"}, "notes_on_the_results": {"notes": ["VASP then ran HSE06 on five of the defect's structures and on the perfect cell, with the atoms held. Those are the states that were stable in r²SCAN or might become so, and the hybrid hasn't tested any other charge. The valence-band top is the perfect cell's highest level, moved by HSE06's own step from its k-point to the true top, and the gap of 1.1 eV is HSE06's by our DFT code. These values leave out spin–orbit coupling, which narrows the ground state's gap by 0.17 eV. The step from the perfect cell's highest filled level to the valence-band top is 0.43 eV, by two HSE06 runs in our DFT code on r²SCAN+rVV10's structures: the perfect supercell at its one k-point, and the crystal's own cell on a k-mesh. Having only one k-point shifts that level, usually downwards through the exact exchange, and counting the step from it cancels that error.", "The defect is neutral at every Fermi level, with no level found in the gap. No positive state was found to be stable in the gap (though the crossing (+2/0) lies only 0.01 eV inside the valence band). No negative state was found to be stable in the gap (though −2 misses by only 0.01 eV).", "Counting from the valence-band top, the study from r²SCAN+rVV10's energies, in the same gap, has (0/−2) at 1.03 eV.", "At a charge of 0, it has 3 Ga at 2.58 to 3.07 Å, 1 Te at 2.79 Å and 1 Ge at 3.00 Å, and one Te atom has moved 1.5 Å away from it."]}, "run_times": {"this_property": ["Our DFT code, r²SCAN single point, 2 runs (8 atoms): 12 s (75 k-points) and 16 s (200 k-points) on 4 vCPUs (Intel Xeon).", "Our DFT code, r²SCAN single point with band energies, 3 runs (8 atoms): from 6 s (5×5×5 k-mesh, bands at 4 k-points) to 23 s (147 k-points, bands at 3 k-points) on 4 vCPUs, summing to 51 s.", "Our DFT code, HSE06 single point with band energies (8 atoms, 75 k-points, bands at 3 k-points): 58 s on 16 vCPUs (AMD EPYC).", "Our DFT code, r²SCAN DFPT Γ-point phonons, permittivity and Born charges with their ground state (8 atoms, 200 k-points, further k-points of its own for the field's response): 3.3 min on 4 vCPUs (AMD EPYC 9R45).", "pydefect, finite-size charge corrections, 19 runs: 2 to 3 s each on 4 vCPUs, summing to 49 s.", "Our DFT code, HSE06 single point of the perfect supercell for the step to the valence-band top (48 atoms, 1 k-point): 27 s on 16 vCPUs (Intel Xeon).", "Our DFT code, HSE06 single point with band edges for the step to the valence-band top (8 atoms, 125 k-points): 24 s on 16 vCPUs (Intel Xeon).", "Its runs, timed or not, include those on the perfect crystal, and the semilocal search for the defect's structures."]}}